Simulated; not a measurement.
{"formula": "CaUSbO2", "space_group": "I4mm", "property": "magnetic ground state among collinear orders", "method": {"name": "r²SCAN", "program": "dft", "known_error": "On compounds of Ce, Yb and the actinides in our tests, it told rightly whether a magnet has a net moment or is an antiferromagnet in 29 of 41, and gave moments to 30 of 43 that have no magnetic order. Its competing phases and elements may have used any of our builds. Put on one zero, their energies agreed within 0.13 meV per atom in nine of ten, but about one magnetic run in fifty ended in another state."}, "notes": ["The moments are spins alone, and a site's is that within a sphere whose radius is about 0.4 of its atom's shortest bond.", "The values with spin–orbit coupling rest on a further run, with no atom moved and the spins started along c. All the others leave it out. A small change in an actinide's spin doesn't show that the coupling matters little.", "A partly filled 5f shell has several states in r²SCAN, and a calculation can end in one that is up to 0.1 eV per atom above the lowest, with another gap and another ranking of the magnetic orders. In our tests, r²SCAN's volumes for metals with moments on uranium ran from 4% too small to 7% too large.", "The moments on uranium are the spins alone, without the orbital moment, which opposes the spin and is usually as large or larger. The real moments on uranium, and their order, may be quite different, and in many such metals they vanish.", "DFT can miss strong correlation in the 5f bands of uranium, so the real states at the Fermi level may be quite different.", "Without a U, r²SCAN can turn an insulating oxide or halide with moments into a metal.", "r²SCAN can give a metal moments that are too large, or that the real one lacks, and can choose the wrong order."], "caution": "Some of these results are doubtful; see the notes after them.", "structure": {"cell": {"a": 3.884, "c": 13.111}, "sites": [["Ca", "2a", 0, 0, 0], ["U", "2a", 0, 0, 0.322], ["Sb", "2a", 0, 0, 0.6606], ["O", "4b", 0, 0.5, 0.3986]], "relaxed_in": "r²SCAN", "starting_structure": "a calculated one from the Alexandria database"}, "values": {"magnetic_order": "antiferromagnetic", "kind_of_order_is_decided_in_this_method": false, "net_moment_μB_per_formula_unit": 0.0, "site_moments_μB": {"U": [1.45, -1.45], "Sb": [0.08, -0.08, 0.0], "O": [0.05, -0.05, 0.0]}, "with_spin_orbit": {"sizes_of_spin_moments_μB": {"U": 1.24}}, "without_it_on_the_same_k_points": {"sizes_of_spin_moments_μB": {"U": 1.43}}, "list_of_orders": [{"order": "the ground state's order (spins opposed in 1/4 of the U–U pairs at 3.88 Å and 3/4 at 7.10 Å)", "energy_meV_per_magnetic_atom": -9.1}, {"order": "parallel spins", "energy_meV_per_magnetic_atom": 0}, {"order": "spins opposed in half of the U–U pairs at 3.88 Å and half at 7.10 Å", "energy_meV_per_magnetic_atom": 6.1}, {"order": "spins opposed in none of the U–U pairs at 3.88 Å and all at 7.10 Å", "energy_meV_per_magnetic_atom": 11.6}, {"order": "spins opposed in all of the U–U pairs at 3.88 Å and half at 7.10 Å", "energy_meV_per_magnetic_atom": 33}]}, "ground_state": {"method": "r²SCAN", "program": "dft", "energy_above_hull_meV_per_atom": 31}, "notes_on_the_results": {"notes": ["By their coarse meshes of k-points, the list's energies can be several meV off.", "The magnetic order is undecided, since the lowest states are too close to rank with confidence. One of them has a net moment of 1.8 μB per formula unit, and the values are for another. Spins are opposed in 1/4 of the U–U pairs at 3.88 Å and in half at 5.49 Å.", "This is the lowest state found from ten collinear starts. The list's distances and energies, per U, are from rougher runs with fewer k-points, on the structure to which parallel spins first relaxed. With the two compared states relaxed and with the full k-points, this state lies 0.5 meV per U below parallel spins. The list leaves out the state without moments, which lies at +606.", "Parallel spins gain 12.3 meV per U on leaving the crystal's symmetry, under which the electrons share a degenerate level's orbitals equally. That comes from filling some of those orbitals rather than others, together with the distortion, and mostly from the filling if the atoms hardly move. The comparison of the orders allows for it.", "Spin–orbit coupling, which the search of orders leaves out, splits an f shell's levels by itself, so the real crystal may gain nothing by distorting.", "In its magnetic order, a distortion shifts atoms by up to 0.02 Å, which is averaged out in the structure that is given.", "Spin–orbit coupling takes the ground state's density of states at the Fermi level from 0.30 to 0.37 per eV per atom."]}}